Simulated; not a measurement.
{"formula": "Sr2Ta2O5N", "space_group": "P4/mmm", "property": "electric field gradients and quadrupole couplings", "method": {"name": "r²SCAN", "program": "dft", "known_error": "In our tests on 74 crystals, 83 quadrupole couplings of various elements lay typically 10% from the measured ones, and within 25% four times in five, though small ones can be far off."}, "notes": ["The gradients are for atoms at rest. Vzz is the tensor's principal value of largest size. A coupling is the size of eQVzz/h, for the isotope's tabulated quadrupole moment Q (Stone, IAEA, INDC(NDS)-0833, 2021). A site's number counts its element's sites in the structure's order.", "Spin–orbit coupling is left out, which can move the gradients at and beside Ta. In our tests it moved some heavy elements' by next to nothing, and Bi's in Bi₂Se₃ by over half."], "caution": "Some of these results are doubtful; see the notes after them.", "values": {"sites": {"Sr1": {"Vzz_1e21_V_per_m2": 1.05, "asymmetry": 0.0, "isotope": "87Sr", "quadrupole_coupling_size_MHz": 7.76, "highest_NQR_line_MHz": 1.29}, "Sr2": {"Vzz_1e21_V_per_m2": 4.76, "asymmetry": 0.0, "isotope": "87Sr", "quadrupole_coupling_size_MHz": 35.1, "highest_NQR_line_MHz": 5.85}, "Ta": {"Vzz_1e21_V_per_m2": -14.2, "asymmetry": 0.0, "isotope": "181Ta", "quadrupole_coupling_size_MHz": 1086, "highest_NQR_line_MHz": 233}, "O1": {"Vzz_1e21_V_per_m2": 0.36, "asymmetry": 0.0, "isotope": "17O", "quadrupole_coupling_size_MHz": 0.221, "highest_NQR_line_MHz": 0.066}, "O2": {"Vzz_1e21_V_per_m2": -1.41, "asymmetry": 0.25, "isotope": "17O", "quadrupole_coupling_size_MHz": 0.872, "highest_NQR_line_MHz": 0.259}, "N": {"Vzz_1e21_V_per_m2": -3.45, "asymmetry": 0.0, "Vzz_axis": "along c (towards a neighbouring Ta)", "isotope": "14N", "quadrupole_coupling_size_MHz": 1.71, "highest_NQR_line_MHz": 1.28}}}, "structure": {"cell": {"a": 4.016, "c": 8.12}, "sites": [["Sr", "1a", 0, 0, 0], ["Sr", "1b", 0, 0, 0.5], ["Ta", "2h", 0.5, 0.5, 0.2555], ["O", "1c", 0.5, 0.5, 0], ["O", "4i", 0, 0.5, 0.2429], ["N", "1d", 0.5, 0.5, 0.5]], "relaxed_in": "r²SCAN", "starting_structure": "a calculated one from the Open Quantum Materials Database"}, "ground_state": {"method": "r²SCAN", "program": "dft", "energy_above_hull_meV_per_atom": 27, "magnetic_order": "none"}, "notes_on_the_results": {"notes": ["By Löwdin's projections, N's p orbital along the axis of Vzz holds 1.47 electrons, and the two across it 1.39 each on average. These counts move charge from anions to cations, so they compare only between sites with like neighbours, and to about 0.03 electron. In our tests an imbalance of under 0.2 electron followed the gradient poorly.", "At Sr1, Sr2, Ta, O1 and O2, a coarser mesh of k-points may change the gradient by up to a quarter, or by 0.04 × 10²¹ V/m² where it is small."]}, "run_times": {"this_property": ["r²SCAN single point with electric field gradients (10 atoms, 2,800 k-points): 13 s on 16 vCPUs (AMD EPYC).", "r²SCAN single point with electric field gradients (10 atoms, 1,440 k-points): 23 s on 4 vCPUs (AMD EPYC).", "r²SCAN single point (10 atoms, 648 k-points): 19 s on 4 vCPUs (AMD EPYC).", "Together these used 6.3 vCPU-minutes."]}}